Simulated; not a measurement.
{"formula": "Fe2PdO", "space_group": "Cm", "property": "Bader charges", "method": {"name": "r²SCAN, with Bader's analysis of the density", "program": "our DFT code", "known_error": "In our tests on over 100 crystals, our DFT code's and VASP's mean charges of an element differed by 0.01 e in the median, and by about 0.3 e at most, in perchlorates, where our DFT code's match a calculation with all the electrons."}, "notes": ["Sites are numbered by element in the order of the structure's list, and are given only where an element's atoms differ by 0.05 e or more.", "A Bader charge is not an oxidation state: in a salt it's usually smaller, and in an alloy it also counts how the atoms share the space.", "Our own script averages the atoms' charges, and gives any maximum of the density on a bond between two like atoms of a non-metal or metalloid to those atoms.", "Electrons between the atoms, as in an electride, count as an atom's unless the density has a maximum there.", "The remaining notes are on the crystal's structure and ground state.", "r²SCAN can give a metal moments that are too large, or that the real one lacks, and can choose the wrong order."], "values": {"mean_charges_e": {"Fe": 0.9, "Pd": -0.57, "O": -1.24}, "charges_of_unlike_sites_e": {"Fe1": 1.05, "Fe2": 0.95, "Fe3": 0.81, "Pd1": -0.53, "Pd2": -0.62}, "mean_basin_volumes_Å3": {"Fe": 10.9, "Pd": 19.3, "O": 10.8}}, "structure": {"cell": {"a": 9.09, "b": 5.246, "c": 5.16, "beta": 122.25}, "sites": [["Fe", "2a", 0, 0, 0], ["Fe", "2a", 0.2282, 0, 0.701], ["Fe", "4b", 0.361, 0.2357, 0.4336], ["Pd", "2a", 0.5563, 0, 0.9861], ["Pd", "2a", 0.6737, 0, 0.5992], ["O", "2a", 0.236, 0, 0.0906], ["O", "2a", 0.9848, 0, 0.3524]], "relaxed_in": "r²SCAN", "starting_structure": "a calculated one from the Alexandria database"}, "ground_state": {"method": "r²SCAN", "program": "our DFT code", "energy_above_hull_meV_per_atom": 306, "magnetic_order": "antiferromagnetic"}, "notes_on_the_results": {"notes": ["The remaining notes are on the crystal's structure and ground state.", "The crystal's relaxation began in space group I-42d with 8 atoms in the primitive cell, and didn't keep that symmetry."]}, "run_times": {"this_property": ["Our DFT code, r²SCAN single point with Bader charges (16 atoms, 500 k-points, spin-polarised): 6.7 min on 16 vCPUs (Intel Xeon)."]}}